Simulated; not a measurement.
{"property": "XPS core-level shifts at a defect", "host": "tetragonal SrTiO₃", "formula": "SrTiO3", "space_group": "I4/mcm", "defect": "a vacancy of Sr", "symbol": "v_Sr(-2)", "charge": -2, "series": ["Core-level shifts of the host's atoms around native defects in tetragonal SrTiO₃"], "method": "Every value is calculated by DFT, and not measured, in the plane-wave PAW program VASP 6.6.1. The cell has 130 sites, on a lattice from r²SCAN in our DFT code, with one mean-value k-point, a cutoff of 410 eV and the PAW files O, Sr_sv and Ti_sv. The start is the lowest state of this charge in an earlier search of many sites, shapes and spins, in r²SCAN and HSE06. Its relaxation is in the meta-GGA r²SCAN, as a closed shell. That state's bonds, charges and core levels are used to choose at most three atoms, within 5.5 Å of the defect. On that structure, r²SCAN, the screened hybrid HSE06 and the GGA PBEsol give each one's binding energy as the difference of two total energies (ΔSCF), without and with a whole core hole. Its electron leaves the cell, the valence electrons relax, and the atoms and the other core electrons are held. The hole has no spin, and there is no spin–orbit coupling. Such an energy holds a constant of the PAW file, so only its shift is given, from a reference in the same supercell. Our own code aligns each cell with the perfect one by its far atoms' core levels, and takes out the potential of a charged defect's images, as Kumagai and Oba's point charges (Phys. Rev. B 89, 195205) in the crystal's calculated static permittivity. Bader charges are from critic2, with the smooth valence density summed in the whole density's basins, so they can differ from all-electron ones. The warm-ups start from neutral atoms' density, which in a charged cell draws a harmless warning from VASP's mixer (BRMIX).", "definitions": "A positive shift is to a higher binding energy. It's that between two peaks of one sample, with one Fermi level, in the limit of few defects. A defect that moves the Fermi level also moves all the peaks together, which isn't counted. A charged defect's own potential is counted, with no screening by free carriers or by a nearby defect of the other sign. The initial-state part is from the Kohn–Sham core level in the ground state, and the screening part is the rest, which is negative where the electrons screen the hole better than at the reference. The final state is the one that an SCF with a closed shell reached, and there are no satellites, widths or intensities. Few atoms lie beside a dilute defect, so a shift doesn't show that its peak could be seen. A small v is a vacancy.", "lab_check": "This method missed its lab check, whose mark was a mean miss of 25%. On 36 shifts of a host's atom with one or two known bonds changed, r²SCAN's mean miss was 0.63 eV, or 56% of the measured shifts' mean size (59% in HSE06 and 52% in PBEsol). Of the 34 that were measured at 0.3 eV or more, it gave 33 the right sign and 1 almost no shift, but it gave the smaller shift of Si–H in silicon the wrong sign. All are lines of O, C, Si, Ge or As, so no metal's line was checked, and none was measured at a lone defect in a bulk crystal. They are of the same bond at a surface, at an interface or in a film, where its strain, screening and charge differ. Our shift was too large in 13 of the 14 where our defect was charged (mostly O–H), and too small in 15 of the 22 where it was neutral. On 6 shifts between two forms of a guest, mostly in heavily doped or implanted samples, r²SCAN's mean miss was 2.55 eV (89%), with every sign right. Most of that miss is from two shifts in SiO₂ between forms of opposite charge, which it made about 2.5 times too large.", "known_error": "In our tests in r²SCAN, a cell about twice as large moved 35 shifts at 16 charged defects by a mean 0.02 eV (1.5% of their mean size) and at most 0.08, and 12 shifts at 6 neutral ones by a mean 0.04 eV (6%) and at most 0.15, at a deep defect in silicon. A cutoff of 600 eV with harder PAW files for the light elements moved 20 shifts by a mean 0.01 eV (0.7%). Like atoms' core levels in the perfect cells differ by up to 0.04 eV, and mostly by under 0.01, so a shift of under 0.1 eV means little. Searching 61 defects again, with three times the random moves, found a lower state at 7 of their 183 stable charges (4%).", "lines": [{"line": "O 1s", "atom": "O10", "which": "the O whose bonds the defect changes most, or one of several such, which is on or near a site of its own, 2.9 Å from the nearest part of the defect", "neighbours_in_r²SCAN": "2 Ti at 1.91 to 1.95 Å and 3 Sr at 2.61 to 2.78 Å", "Bader_charge_in_r²SCAN_e": -1.27, "against": "the line of O on the same kind of site in the perfect crystal", "shift_eV": {"r²SCAN": 0.08, "HSE06": 0.08, "PBEsol": 0.08}, "shift_from_the_mean_line_of_all_its_sites_eV": {"r²SCAN": 0.07, "HSE06": 0.07, "PBEsol": 0.08}, "agreement_between_methods": "The three methods agree that it's within 0.1 eV of zero. They span 0.00 eV.", "parts_in_r²SCAN_eV": {"initial_state": 0.08, "screening": 0.0}, "alignment_and_images_included_in_r²SCAN_eV": -0.12, "reference_sites_in_r²SCAN": [{"is_this_atom's": true, "share": 0.67, "neighbours": "2 Ti at 1.96 Å and 4 Sr at 2.67 to 2.85 Å", "Bader_charge_e": -1.31, "shift_from_the_mean_eV": 0.0}, {"share": 0.33, "neighbours": "2 Ti at 1.96 Å and 4 Sr at 2.76 Å", "Bader_charge_e": -1.31, "shift_from_the_mean_eV": 0.01}]}, {"line": "Sr 3d", "atom": "Sr17", "which": "of the Sr at and around the defect, the one with the largest initial-state shift, which is on or near a site of its own, 3.9 Å from the nearest part of the defect", "neighbours_in_r²SCAN": "12 O at 2.66 to 2.90 Å", "Bader_charge_in_r²SCAN_e": 1.62, "against": "the line of Sr in the perfect crystal", "shift_eV": {"r²SCAN": 0.12, "HSE06": 0.12, "PBEsol": 0.12}, "agreement_between_methods": "The three methods agree on the sign. They span 0.00 eV, or 0% of their mean size.", "parts_in_r²SCAN_eV": {"initial_state": 0.12, "screening": 0.0}, "alignment_and_images_included_in_r²SCAN_eV": -0.12, "reference_sites_in_r²SCAN": [{"neighbours": "12 O at 2.67 to 2.85 Å", "Bader_charge_e": 1.63}]}], "structure_in_r²SCAN": {"shape": "A 12-fold site of Sr is empty.", "largest_force_eV_per_Å": 0.03, "triplet_above_the_closed_shell_at_this_structure_and_k_point_eV": 2.61, "nearest_and_most_shifted_atoms": {"columns": "atom, x, y and z (Å from the defect's middle), Bader charge (e), and initial-state shift (eV; O 1s, Sr 3d and Ti 2p) from its own site in the perfect crystal, or for one of the defect's own atoms from its reference", "rows": ["O1 -1.378 -1.376 1.938 -1.26 +0.07", "O2 2.752 -0.001 -0.022 -1.26 +0.06", "O3 -1.380 1.380 -1.982 -1.26 +0.07", "O4 1.371 1.376 2.062 -1.26 +0.07", "O5 0.084 -2.838 -0.023 -1.27 +0.06", "O6 -1.475 1.474 1.927 -1.26 +0.07", "O7 0.094 2.850 -0.026 -1.26 +0.06", "O8 1.372 -1.375 -2.100 -1.27 +0.07", "O9 -1.465 -1.463 -1.981 -1.27 +0.07", "O10 1.460 -1.467 2.049 -1.27 +0.08", "O11 -2.915 -0.008 -0.026 -1.27 +0.07", "O12 1.455 1.461 -2.094 -1.27 +0.08", "Ti13 -0.005 -2.681 1.922 +2.29 +0.04", "Ti14 -0.005 -2.690 -1.922 +2.29 +0.03", "Ti15 2.710 0.015 -1.917 +2.29 +0.04", "Ti16 -2.717 0.023 -1.914 +2.29 +0.03", "Sr17 -2.735 -2.713 -0.005 +1.62 +0.12", "Sr18 2.736 -2.714 -0.006 +1.62 +0.12", "Sr19 -0.001 0.016 -3.879 +1.62 +0.12", "Sr20 -0.006 0.026 3.881 +1.62 +0.11", "Sr21 2.740 2.753 0.007 +1.62 +0.11", "Sr22 -2.739 2.759 0.000 +1.62 +0.12", "O23 -2.689 0.001 3.888 -1.32 -0.09", "O24 -0.107 2.775 3.887 -1.32 -0.09"]}, "primitive_cell_Å": ["-5.5178 0.0000 0.0000", "0.0000 -5.5178 0.0000", "2.7589 2.7589 3.9129"], "supercell_matrix": [[-2, 1, 0], [-1, -1, 1], [2, 1, 3]], "nearest_image_Å": 12.3}, "run_times": ["r²SCAN relaxation in VASP, with core levels and a triplet's single point (129 atoms): 1,085 s on 16 vCPUs (AMD EPYC).", "r²SCAN relaxation of the perfect cell in VASP, with core levels and Bader charges (130 atoms): 259 s on 16 vCPUs (AMD EPYC).", "r²SCAN single point in VASP, and its Bader charges in critic2, 2 runs (129 to 130 atoms): 155 to 336 s each on 16 vCPUs (AMD EPYC).", "r²SCAN single points without a core hole and with each, in VASP, from a semilocal warm-up, 3 runs (129 to 130 atoms): 279 to 551 s each on 16 vCPUs (AMD EPYC, Intel Xeon).", "HSE06 single point without a core hole, in VASP, from a semilocal warm-up, 2 runs (129 to 130 atoms): 1,180 to 1,361 s each on 16 vCPUs (AMD EPYC).", "HSE06 single point with a core hole, in VASP, from a semilocal warm-up, 5 runs (129 to 130 atoms): 908 to 1,293 s each on 16 vCPUs (AMD EPYC).", "PBEsol single points without a core hole and with each, in VASP, from a semilocal warm-up, 3 runs (129 to 130 atoms): 173 to 420 s each on 16 vCPUs (AMD EPYC).", "PBEsol single point without a core hole, in VASP, from a semilocal warm-up (130 atoms): 203 s on 16 vCPUs (AMD EPYC)."]}